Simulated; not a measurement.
{"formula": "Ge2TeS", "space_group": "P2_1/m", "property": "refractive index and optical absorption", "method": {"name": "r²SCAN by independent particles, moved to HSE06's gap, without excitons, local fields, phonons or spin–orbit coupling", "program": "dft", "known_error": "In our tests on 54 crystals with direct gaps over 1.2 eV, it missed the refractive index measured below the gap by 3% on average, while Abbe numbers were about a quarter too high, and absorption near the edge was often only half the measured."}, "notes": ["If p, d or f levels of Te form a band edge, spin–orbit coupling mixes them, which can shrink the spread between polarisations.", "Coordinates of k are in the reciprocal axes of the conventional cell."], "caution": "The crystal's structure or ground state is in some doubt; see the notes after the results.", "structure": {"cell": {"a": 5.981, "b": 4.016, "c": 8.498, "beta": 98.33}, "sites": [["Ge", "2e", 0.226, 0.25, 0.4589], ["Ge", "2e", 0.2253, 0.25, 0.9159], ["Te", "2e", 0.7213, 0.25, 0.8564], ["S", "2e", 0.8316, 0.25, 0.3676]], "relaxed_in": "r²SCAN", "starting_structure": "a calculated one from the Alexandria database"}, "values": {"refractive_index_at_long_wavelengths": 4.59, "electronic_permittivity": 21.5, "refractive_index_at_589_nm": 4.13, "refractive_index_at_589_nm_by_polarisation": {"at 4° from a": 2.22, "nearly perpendicular to the ab plane": 4.67, "along b": 5.52}, "birefringence_at_long_wavelengths": 1.53, "birefringence_at_589_nm": 3.307, "abbe_number": null, "onset_of_direct_absorption_at_1_per_μm_eV": 1.2, "onset_above_band_gap_eV": 0.34, "onset_of_direct_absorption_at_10_per_μm_eV": 1.35, "direct_absorption_at_589_nm_per_μm": 58, "efficiency_of_an_ideal_solar_cell_0.5_μm_thick_by_direct_absorption_percent": 21.2}, "ground_state": {"method": "r²SCAN", "program": "dft", "energy_above_hull_meV_per_atom": 106, "magnetic_order": "none"}, "notes_on_the_results": {"notes": ["Every transition is moved up by 0.27 eV, which makes the least direct gap 1.13 eV, as in HSE06. The band gap in HSE06 is 0.86 eV, and without phonons nothing is absorbed between the two.", "The transition across r²SCAN's least direct gap, at a point near k = (0.32, 0, −0.09), is allowed: its Kane energy 2|p|²/m is 2.16 eV, as a mean over polarisations.", "Some polarisation reaches 1 per μm at 1.15 eV, and at 1.29 eV all of them do, a spread of 0.15 eV. The first polarisation lies at 20° from a and the last along b, 90° apart.", "Up to 8 eV, the mean ε₂, smoothed, has a peak of 39 at 1.6 eV.", "Light of 589 nm lies above the direct gap, so the index there is the real part of a complex one, which we haven't tested and which can change fast with the wavelength. The mean index doesn't rise from 656 nm to 486, where it is 4.45 and 3.66, so it has no Abbe number.", "The mean indices, the absorption, its onsets and the efficiency are from n and k averaged over the three principal polarisations, whose permittivities are the eigenvalues of the complex tensor. The electronic permittivity is the mean of those eigenvalues in the static limit, and so needn't be the mean index squared. At 589 nm the three polarisations have indices of 2.23, 4.65 and 5.52, and coefficients 4πk/λ of 100, 26 and 48 per μm. The onsets that are given for single polarisations are for linear ones, which needn't be these. Where the polarisations differ much, a real film or powder can be far from their mean, depending on its grains' size and orientation. Strong transitions at lower photon energies push at least one polarisation's ε₁ near or below zero there. Local fields and those transitions' lifetimes would move and weaken that resonance, so the values at this wavelength are only rough.", "Sunlight (AM1.5G) offers 52.2 mA/cm² above the band gap of 0.86 eV, of which a film 500 nm thick on a mirror, with no reflection at its front, absorbs 40.9 by direct transitions. With only the radiative loss of a perfect absorber with that gap, a film's efficiency would be 21.2%.", "The onsets share the error of HSE06's gap. In our tests on 27 semiconductors to which it gave under 1 eV, HSE06 missed the measured gap by 0.2 eV on average.", "The remaining notes are on the crystal's structure and ground state.", "Without spin–orbit coupling, a narrow gap in r²SCAN of a compound of Sb, Te, Hg or Tl can be too wide as well as too narrow."]}, "run_times": {"this_property": ["HSE06 single point with band energies (8 atoms, 80 k-points, bands at 12 k-points): 24 s on 16 vCPUs (AMD EPYC).", "r²SCAN single point with independent-particle optics, 2 runs (8 atoms, 180 k-points): 22 s (1 k-point for the optics, 13 empty bands) and 13 min (38 empty bands) on 4 vCPUs (AMD EPYC).", "Together these used 58 vCPU-minutes."]}}